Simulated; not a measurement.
{"formula": "CaAuSb", "space_group": "P6_3mc", "property": "Seebeck coefficient against doping and temperature", "of": {"carriers": "electrons"}, "method": {"name": "Boltzmann equation at a constant relaxation time, on r²SCAN's bands with spin–orbit coupling", "program": "The DFT code and BoltzTraP2 26.3.1", "known_error": "In our tests on six undoped semimetals at 300 K, it had the wrong sign in four, and missed the measured coefficients by 9 to 177 μV/K. In later tests with the DFT code on ScAs and WSi₂, whose bands overlap by over 1 eV, it had the right signs, and missed their small coefficients by up to 7 μV/K. Our only test on a doped crystal whose bands overlap by over 0.1 eV in r²SCAN was Cu₃SbSe₄, which is really a semiconductor, and there it missed measured coefficients by up to 340 μV/K."}, "notes": ["BoltzTraP2 interpolated the bands from 249 k-points that symmetry leaves distinct, and misses further points near the edges by about 6 meV.", "Each mass is that of one parabolic band with as many electrons and the same conductivity or Seebeck coefficient. Those are of the electrons alone, and count the undoped crystal's own among them.", "The values without an axis are for grains of all orientations side by side.", "While one sign of carrier conducts, the coefficient depends on how the relaxation time changes with energy, and not on its length. The second set of values has scattering in proportion to the density of states, which in doped crystals missed measurements by more, nearly always falling short, and sometimes had the wrong sign. Among undoped semimetals it had the measured sign in CoSi, NbP, NbAs, TaAs and ScAs, but on r²SCAN's bands not in Fe₂VAl.", "Doping only moves the Fermi level in the static crystal's bands, which is crude at 10²¹ per cm³. Phonon drag and polarons are left out, and whether the crystal can be so doped or so heated isn't calculated."], "caution": "Some of these results are doubtful; see the notes after them.", "structure": {"cell": {"a": 4.652, "c": 8.045}, "sites": [["Ca", "2a", 0, 0, 0], ["Au", "2b", "1/3", "2/3", 0.2132], ["Sb", "2b", "1/3", "2/3", 0.7688]], "relaxed_in": "r²SCAN", "starting_structure": "a calculated one from the Materials Cloud three-dimensional crystals database, as copied in the data set Massive Atomic Diversity"}, "values": {"net_doping_per_cm3": [1e+18, 1e+19, 1e+20, 1e+21], "seebeck_coefficient_microvolt_per_K": {"300 K": [12, 5, -40, -40], "600 K": [-14, -19, -63, -74], "900 K": [-23, -27, -64, -100]}, "seebeck_coefficient_with_scattering_by_density_of_states_microvolt_per_K": {"300 K": [-4, -10, -10, 23], "600 K": [-6, -7, -1, 78], "900 K": [7, 7, 9, 73]}, "seebeck_coefficient_by_axis_microvolt_per_K": {"a": {"300 K": [11, 4, -41, -35], "600 K": [-16, -21, -63, -68], "900 K": [-25, -29, -63, -94]}, "c": {"300 K": [23, 19, -12, -84], "600 K": [29, 22, -67, -134], "900 K": [4, -3, -77, -166]}}, "conductivity_over_relaxation_time_1e18_per_ohm_m_s": {"300 K": [16, 16, 25, 75], "600 K": [20, 20, 24, 69], "900 K": [23, 23, 26, 63]}, "conductivity_over_relaxation_time_by_axis_1e18_per_ohm_m_s": {"a": {"300 K": [23, 23, 36, 100], "600 K": [28, 28, 34, 95], "900 K": [33, 33, 36, 86]}, "c": {"300 K": [2.6, 2.5, 2.3, 20], "600 K": [3.2, 3.1, 3.1, 18], "900 K": [4.5, 4.4, 4.5, 17]}}, "undoped_seebeck_coefficient_microvolt_per_K": {"300 K": 12, "600 K": -13, "900 K": -23}, "undoped_seebeck_coefficient_with_scattering_by_density_of_states_microvolt_per_K": {"300 K": -3, "600 K": -6, "900 K": 7}, "undoped_seebeck_coefficient_by_axis_microvolt_per_K": {"a": {"300 K": 11, "600 K": -16, "900 K": -25}, "c": {"300 K": 24, "600 K": 30, "900 K": 5}}, "undoped_conductivity_over_relaxation_time_1e18_per_ohm_m_s": {"300 K": 16, "600 K": 20, "900 K": 23}, "undoped_conductivity_over_relaxation_time_by_axis_1e18_per_ohm_m_s": {"a": {"300 K": 23, "600 K": 28, "900 K": 33}, "c": {"300 K": 2.6, "600 K": 3.2, "900 K": 4.5}}, "undoped_carriers_of_each_sign_per_cm3": {"300 K": 2.3e+19, "600 K": 3.9e+19, "900 K": 7e+19}, "fermi_level_above_the_conduction_band_bottom_eV": {"300 K": [0.13, 0.14, 0.24, 0.43], "600 K": [0.12, 0.13, 0.21, 0.41], "900 K": [0.1, 0.11, 0.16, 0.38]}, "conductivity_mass_in_electron_masses": {"300 K": [0.078, 0.08, 0.11, 0.38], "600 K": [0.11, 0.11, 0.15, 0.41], "900 K": [0.18, 0.19, 0.22, 0.45]}, "seebeck_mass_in_electron_masses": {"300 K": [0.27, 0.28, 0.32, 1.3], "600 K": [0.35, 0.36, 0.45, 1.3], "900 K": [0.54, 0.55, 0.63, 1.3]}, "highest_power_factor_over_relaxation_time_1e10_W_per_m_K2_s": {"300 K": 12, "600 K": 38, "900 K": 64}, "doping_at_that_power_factor_per_cm3": {"300 K": 8e+20, "600 K": 1e+21, "900 K": 1e+21}, "seebeck_coefficient_at_that_power_factor_microvolt_per_K": {"300 K": -43, "600 K": -74, "900 K": -100}, "overlap_of_these_bands_eV": 0.16}, "ground_state": {"method": "r²SCAN", "program": "dft", "energy_above_hull_meV_per_atom": 0, "magnetic_order": "none"}, "notes_on_the_results": {"notes": ["The undoped crystal's own electrons and holes change the coefficient by 10 μV/K or more up to 10¹⁹ per cm³ at 300 K, up to 10²⁰ at 600 K and up to 10²⁰ at 900 K, and the second set's often at heavier doping and lower temperature too. Those values, of which some even have their sign reversed, hang on the overlap, and on giving electrons and holes the same relaxation time. r²SCAN can close a real gap.", "The bands have an overlap of 0.16 eV, against an overlap of 0.37 eV without spin–orbit coupling. A narrow gap or an overlap can change much with the method, and these results with it.", "Within 0.3 eV of their bottom, the conduction bands have minima at a point near k = (0, 0, 0.4) (2 valleys). Here k is in the reciprocal axes of the conventional cell. Valleys with a barrier of under 15 meV between them count as one.", "If the real crystal has a gap, even HSE06 may leave it too narrow or closed, since the structure was relaxed without one, which can move the bonds that set it.", "The undoped values hang on the overlap, and the coefficient above all on the assumption that electrons and holes have the same relaxation time. At 300 and 900 K the two sets disagree even in its sign, so the bands alone don't settle it.", "The highest power factor is sought among the dopings of 10¹⁷ to 10²¹ per cm³ that give the coefficient the carriers' own sign, and leave the Fermi level within 0.5 eV of the overlap. At 600 and 900 K it is still rising at one of those limits. At 300 and 600 K its coefficient is under 100 μV/K in size, so the carriers' own conduction of heat would leave a poor thermoelectric."]}, "run_times": {"this_property": ["r²SCAN+SOC single point with band energies, 4 runs (6 atoms, 405 k-points): from 13 s (bands at 30 k-points) to 27 s (bands at 132 k-points) on 16 vCPUs (AMD EPYC), summing to 76 s.", "BoltzTraP2, band interpolation and Boltzmann transport (6 atoms, 16 bands, 249 irreducible k-points): 19 s on 4 vCPUs (AMD EPYC).", "BoltzTraP2, band interpolation and search for valleys (6 atoms, 16 bands, 249 irreducible k-points): 14 s on 4 vCPUs (AMD EPYC).", "Together these used 22 vCPU-minutes."]}}